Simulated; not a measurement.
{"formula": "Y2ScNi2", "space_group": "C2/m", "property": "relaxed structure and formation energy", "method": {"name": "r²SCAN", "program": "dft", "known_error": "On alloys and other crystals with few anions or none in our tests, it missed measured formation enthalpies by 0.05 eV per atom and volumes by 1.5% on average. Its competing phases and elements may have used one too. Put on one zero, their energies agreed within 0.13 meV per atom in nine of ten, but about one magnetic run in fifty ended in another state."}, "notes": ["A learned potential took the relaxation's first steps, and DFT finished it. No distortion of lower symmetry was looked for, except any that an order of spins or orbitals brings, so the crystal may be unstable against one.", "The hull is built from a list of measured and predicted phases of these elements, in the same method. Most of those were relaxed by a learned potential and then loosely by DFT, which in a few left the potential's cell as it was.", "In our tests the cohesive energies of 22 transition metals missed by 0.4 eV per atom on average, and a compound carries its elements' errors in proportion.", "The states at the Fermi level are averaged over about 0.1 eV.", "A label such as Y1 counts that element's sites, in the structure's order.", "The formation energy is relative to hcp Y (ferromagnetic in r²SCAN, unlike the real metal; the moments lower that metal by about 40 meV per Y atom), hcp Sc (ferromagnetic in r²SCAN, unlike the real metal; the moments lower that metal by about 40 meV per Sc atom) and ferromagnetic fcc Ni.", "Our list of phases has no other structure of this formula, so none was compared."], "caution": "Some of these results are doubtful; see the notes after them.", "values": {"formation_energy_eV_per_atom": -0.323, "energy_above_hull_meV_per_atom": 20, "cohesive_energy_eV_per_atom": 4.64, "band_gap_eV": 0.0, "states_at_fermi_level_per_eV_per_atom": 0.74, "unenhanced_sommerfeld_coefficient_mJ_per_K2_per_mol_of_atoms": 1.74, "density_g_per_cm3": 5.36, "volume_Å3_per_atom": 21.08, "magnetic_order": "antiferromagnetic", "kind_of_order_is_decided_in_this_method": false, "net_moment_μB_per_formula_unit": 0.0, "dimensions_of_bonding": 3, "is_polar": false, "nearest_neighbours_Å": {"Ni–Ni": 2.57, "Sc–Ni": 2.6, "Y–Ni": 2.77}, "neighbours": {"Y1": "6 Ni (2 at 2.83, 2 at 2.96 and 2 at 2.97 Å), 3 Sc (2 at 3.38 and 1 at 3.40 Å) and 6 Y at 3.64 to 3.74 Å", "Y2": "5 Ni (2 at 2.77, 2 at 2.91 and 1 at 3.59 Å), 2 Sc at 3.40 Å and 8 Y at 3.47 to 3.77 Å", "Sc": "4 Ni (3 at 2.60 and 1 at 2.71 Å), 4 Sc (2 at 3.16 and 2 at 3.66 Å) and 5 Y (2 at 3.38 and 3 at 3.40 Å)", "Ni1": "1 Ni at 2.57 Å, 3 Sc (2 at 2.60 and 1 at 2.71 Å) and 5 Y (2 at 2.83, 2 at 2.97 and 1 at 3.59 Å)", "Ni2": "1 Ni at 2.60 Å, 1 Sc at 2.60 Å and 6 Y (2 at 2.77, 2 at 2.91 and 2 at 2.96 Å)"}, "lowest_mixture_of_other_formulas": [{"formula": "ScNi", "space_group": "Pm-3m", "share_of_atoms": 0.4, "formation_energy_eV_per_atom": -0.466, "structure_is_from": "the Materials Project"}, {"formula": "Y3Ni", "space_group": "Pnma", "share_of_atoms": 0.4, "formation_energy_eV_per_atom": -0.206, "structure_is_from": "the Materials Project"}, {"formula": "YNi", "space_group": "Pnma", "share_of_atoms": 0.2, "formation_energy_eV_per_atom": -0.374, "structure_is_from": "the Materials Project"}], "energy_above_that_mixture_meV_per_atom": 20}, "structure": {"cell": {"a": 12.303, "b": 3.664, "c": 10.756, "beta": 119.57}, "sites": [["Y", "4i", 0.0409, 0, 0.1902], ["Y", "4i", 0.1613, 0, 0.5752], ["Sc", "4i", 0.2907, 0, 0.1358], ["Ni", "4i", 0.3812, 0, 0.9512], ["Ni", "4i", 0.5013, 0, 0.6214]], "relaxed_in": "r²SCAN", "before_relaxation": {"source": "a calculated one from the Alexandria database", "space_group": "C2/m", "cell": {"a": 12.315, "b": 3.698, "c": 10.759, "beta": 119.75}, "sites": [["Y", "4i", 0.0397, 0, 0.191], ["Y", "4i", 0.1639, 0, 0.5785], ["Sc", "4i", 0.2903, 0, 0.1353], ["Ni", "4i", 0.3804, 0, 0.9487], ["Ni", "4i", 0.4988, 0, 0.6206]]}}, "notes_on_the_results": {"notes": ["The relaxed crystal is itself among the listed phases, one from Alexandria.", "The magnetic order is undecided, since the lowest states are too close to rank with confidence. DFT often gives a metal weak moments that the real one lacks, so this one's may not be real."]}, "run_times": {"relaxation_and_ground_state": ["The learned potential PET-OMat, first guess at the structure, which DFT may not use (10 atoms): 11 s on 4 vCPUs (AMD EPYC).", "r²SCAN single point, 2 runs (10 atoms): 16 s (160 k-points, light settings) and 22 s (54 k-points, spin-polarised) on 4 vCPUs (AMD EPYC).", "r²SCAN single point, 11 runs (10 atoms, spin-polarised): from 16 s (160 k-points, light settings) to 66 s (480 k-points) on 16 vCPUs (AMD EPYC), summing to 5.2 min.", "r²SCAN relaxation (10 atoms, 180 k-points, spin-polarised, 5 steps): 40 s on 16 vCPUs (AMD EPYC).", "r²SCAN single point with band energies (10 atoms, 480 k-points, bands at 282 k-points, spin-polarised): 3.1 min on 16 vCPUs (Intel Xeon).", "Together these used 2.5 vCPU-hours."]}}